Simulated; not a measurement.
{"formula": "KRuF6", "space_group": "R-3m", "property": "Bader charges", "method": {"name": "r²SCAN, with Bader's analysis of the density", "program": "our DFT code", "known_error": "In our tests on over 100 crystals, our DFT code's and VASP's mean charges of an element differed by 0.01 e in the median, and by about 0.3 e at most, in perchlorates, where our DFT code's match a calculation with all the electrons."}, "notes": ["A Bader charge is not an oxidation state: in a salt it's usually smaller, and in an alloy it also counts how the atoms share the space.", "Our own script averages the atoms' charges, and gives any maximum of the density on a bond between two like atoms of a non-metal or metalloid to those atoms.", "The remaining notes are on the crystal's structure and ground state.", "r²SCAN can choose the wrong magnetic order, or give one to a crystal that really has none."], "caution": "The crystal's structure or ground state is in some doubt; see the notes after the results.", "structure": {"cell": {"a": 7.518, "c": 7.301}, "sites": [["K", "3a", 0, 0, 0], ["Ru", "3b", 0, 0, 0.5], ["F", "18h", 0.1156, 0.8844, 0.6515]], "relaxed_in": "r²SCAN", "starting_structure": "a calculated one from the Alexandria database"}, "values": {"mean_charges_e": {"K": 0.93, "Ru": 2.54, "F": -0.58}, "mean_basin_volumes_Å3": {"K": 19.2, "Ru": 9.3, "F": 15.1}}, "ground_state": {"method": "r²SCAN", "program": "our DFT code", "energy_above_hull_meV_per_atom": 0, "magnetic_order": "antiferromagnetic"}, "notes_on_the_results": {"notes": ["The remaining notes are on the crystal's structure and ground state.", "The crystal's relaxation began in space group C2/m with 8 atoms in the primitive cell, and ended within 0.03 Å of the higher symmetry of space group R-3m.", "Without a U, the gap in r²SCAN of a compound with moments on an open d shell can be several times too narrow.", "The ground state leaves out spin–orbit coupling, which is strong on Ru, and can change or remove the moments, and with them the order and any gap."]}, "run_times": {"this_property": ["Our DFT code, r²SCAN single point with Bader charges (16 atoms, 180 k-points, spin-polarised): 20 s on 16 vCPUs (Intel Xeon)."]}}